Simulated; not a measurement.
{"formula": "C13H12BrN3O4", "space_group": "Cc", "property": "refractive index and optical absorption", "method": {"name": "r²SCAN+rVV10 by independent particles, moved to HSE06's gap, without excitons, local fields, phonons or spin–orbit coupling", "program": "dft", "known_error": "In our tests on three crystals of molecules or rare-gas atoms the refractive index was 6 to 9% too high, partly because their relaxed cells are denser than the measured ones."}, "notes": ["Local fields, which are strong in a molecule or a molecular ion, would lower the index most along its bonds, and can halve the birefringence, though they hardly changed a carbonate's.", "The onsets rest on HSE06's gap, which is too narrow in such crystals, and leave out excitons, which lower a real edge and so take back much of that error, or reverse it. In our two tests, that gap lay 0.3 and 0.4 eV above the measured edge of absorption.", "Coordinates of k are in the reciprocal axes of the conventional cell.", "The remaining notes are on the crystal's structure and ground state.", "In a crystal of molecules, the gap in r²SCAN+rVV10 was typically 35 to 45% narrower than by G₀W₀ in our tests."], "structure": {"cell": {"a": 11.81, "b": 19.608, "c": 7.095, "beta": 125.19}, "sites": [["C", "4a", 0, 0.019, 0], ["C", "4a", 0.0059, 0.2059, 0.4541], ["C", "4a", 0.0221, 0.2399, 0.1825], ["C", "4a", 0.0829, 0.4627, 0.2919], ["C", "4a", 0.1336, 0.1978, 0.3237], ["C", "4a", 0.1394, 0.4736, 0.81], ["C", "4a", 0.1651, 0.4051, 0.3457], ["C", "4a", 0.1866, 0.0573, 0.6255], ["C", "4a", 0.2156, 0.1317, 0.6927], ["C", "4a", 0.2749, 0.466, 0.8797], ["C", "4a", 0.3003, 0.4112, 0.4123], ["C", "4a", 0.3554, 0.4757, 0.4295], ["C", "4a", 0.4597, 0.2993, 0.1079], ["H", "4a", 0.019, 0.2365, 0.7515], ["H", "4a", -0.003, 0.2663, 0.0294], ["H", "4a", 0.1216, 0.3553, 0.3336], ["H", "4a", 0.201, 0.1427, 0.828], ["H", "4a", 0.1976, 0.0453, 0.4867], ["H", "4a", 0.2564, 0.0248, 0.774], ["H", "4a", 0.3213, 0.1446, 0.7557], ["H", "4a", 0.3165, 0.416, 0.8904], ["H", "4a", 0.3509, 0.2851, 0.0125], ["H", "4a", 0.3643, 0.3665, 0.4512], ["H", "4a", 0.4756, 0.3498, 0.1831], ["H", "4a", 0.4767, 0.0423, 0.7368], ["O", "4a", 0.0455, 0.0456, 0.5473], ["O", "4a", 0.0709, 0.0666, 0.0168], ["O", "4a", 0.2448, 0.2094, 0.1532], ["O", "4a", 0.3224, 0.1342, 0.4267], ["N", "4a", 0.1222, 0.176, 0.4972], ["N", "4a", 0.2396, 0.179, 0.3011], ["N", "4a", 0.4431, 0.2558, 0.7634], ["Br", "4a", 0.0275, 0.3949, 0.7355]], "relaxed_in": "r²SCAN+rVV10", "starting_structure": "a measured one from the Crystallography Open Database"}, "values": {"refractive_index_at_long_wavelengths": 1.78, "electronic_permittivity": 3.18, "refractive_index_at_589_nm": 1.84, "refractive_index_at_589_nm_by_polarisation": {"nearly perpendicular to the ab plane": 1.66, "along b": 1.84, "at 5° from a": 2.01}, "birefringence_at_long_wavelengths": 0.279, "birefringence_at_589_nm": 0.349, "abbe_number": 16, "onset_of_direct_absorption_at_1_per_μm_eV": 3.67, "onset_above_band_gap_eV": 0.01, "onset_of_direct_absorption_at_10_per_μm_eV": 3.73, "direct_absorption_at_589_nm_per_μm": 0, "efficiency_of_an_ideal_solar_cell_0.5_μm_thick_by_direct_absorption_percent": 0.6}, "ground_state": {"method": "r²SCAN+rVV10", "program": "dft", "energy_above_hull_meV_per_atom": 363, "magnetic_order": "none"}, "notes_on_the_results": {"notes": ["Every transition is moved up by 0.78 eV, which makes the least direct gap 3.67 eV, as in HSE06. That is also its band gap, to within 0.02 eV.", "The transition across r²SCAN+rVV10's least direct gap, at a point near k = (0.08, 0.89, −0.43), is weak: its Kane energy 2|p|²/m is 0.14 eV, as a mean over polarisations. That is summed over the 2 transitions within about 0.03 eV of the lowest. The first transition at that point whose mean Kane energy is 1 eV or more lies 0.18 eV higher. But absorption is strong just above that gap, so the transition across the least direct gap doesn't describe the edge.", "The polarisations' onsets lie close together: their spread, from where one reaches 1 per μm to where all do, is 0.02 eV.", "Up to 11 eV, the mean ε₂, smoothed by 0.1 eV, has 7 peaks, of which the lowest in energy and the most prominent are 4.0 at 3.8 eV, 4.2 at 5.5 eV, 2.8 at 6.2 eV and 2.3 at 8.9 eV."]}, "run_times": {"this_property": ["HSE06 single point with band energies (66 atoms, 16 k-points, bands at 4 k-points): 33 s on 32 vCPUs (AMD EPYC).", "r²SCAN+rVV10 single point with independent-particle optics (66 atoms, 24 k-points, 12-point k-mesh for the optics, 271 bands, k·p interpolation between the k-points): 84 s on 16 vCPUs (Intel Xeon).", "r²SCAN+rVV10 single point with independent-particle optics (66 atoms, 24 k-points, 1 k-point for the optics, 93 empty bands): 67 s on 16 vCPUs (Intel Xeon).", "Together these used 58 vCPU-minutes."]}}